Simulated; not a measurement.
{"formula": "Sb1.75Rh0.25Te3", "space_group": "R-3m", "property": "random alloy", "of": {"alloy": "(Sb1-xRhx)2Te3", "x": 0.125}, "method": {"name": "r²SCAN+rVV10 on a special quasirandom cell of 60 atoms, at 0 K and without the entropy of mixing; the gap is HSE06's without spin–orbit coupling, from that cell's highest filled level to its lowest empty one", "program": "The DFT code, and icet 4.0 for the arrangement", "known_error": "In our tests on 13 compounds of Ru, Rh or Os without moments, to which it gave under 2.3 eV, HSE06's gap was always wider than the measured one, by 0.35 eV on average."}, "notes": ["The gap is that of one small arrangement, whose outermost levels may lie on a few atoms, so it can differ in a larger cell.", "Spin–orbit coupling is left out, which may narrow the gap.", "The cell holds only 3 Rh atoms, so it is a rough stand-in for a random alloy.", "The distances are means over each shared site's 6 nearest atoms.", "The formation energy is relative to rhombohedral Sb, fcc Rh and trigonal Te."], "caution": "Some of these results are doubtful; see the notes after them.", "values": {"band_gap_eV": 0.46, "mixing_energy_meV_per_atom": 2.3, "interaction_parameter_eV_per_shared_site": 0.053, "formation_energy_eV_per_atom": -0.152, "net_spin_moment_μB_per_atom": 0.0, "density_g_per_cm3": 6.51, "volume_Å3_per_atom": 31.73, "volume_above_vegards_law_percent": 1.0, "mean_nearest_neighbour_distances_Å": {"Sb–Te": 3.08, "Rh–Te": 2.71}}, "structure": {"cell": {"a": 4.232, "c": 30.691}, "sites": [[{"Sb": 0.875, "Rh": 0.125}, "6c", 0, 0, 0.3965], ["Te", "3a", 0, 0, 0], ["Te", "6c", 0, 0, 0.2167]], "relaxed_in": "r²SCAN+rVV10", "starting_structure": "one between the relaxed Sb2Te3 and Rh2Te3, both begun in the structure of Sb2Te3, which is a measured one from the Crystallography Open Database"}, "ground_state": {"method": "r²SCAN+rVV10", "program": "dft", "energy_above_hull_meV_per_atom": 33}, "notes_on_the_results": {"notes": ["By a learned potential, Rh2Te3 would distort in this structure and gain 13 meV per atom. Its energy and volume leave that out, while the alloy's cell was free to distort, so the mixing energy may be too low, and the departure from Vegard's law may be the distortion's.", "Among measured and predicted phases the hull is of another form of Sb2Te3 (R-3m), Rh3Te8 (R-3) and RhSbTe (P2_13), and lies 31 meV per atom below the end members in this structure, from which the mixing energy is taken.", "Neither end member was found to have moments, and the cell was started with parallel spins on Rh. Another cell, which was started without spin, gave a mixing energy of 2.3 meV per atom, at x = 0.125. No other start was tried, so a lower state may exist.", "The cell ended with next to no moment.", "The structure is the supercell's average, in Sb2Te3's symmetry, and the atoms lie up to 0.51 Å from its sites. A learned potential took the relaxation's first steps, and DFT finished it."]}, "run_times": {"this_property": ["r²SCAN+rVV10 single point, 5 runs (5 atoms): from 3 s (100 k-points) to 15 s (100 k-points, spin-polarised, light settings) on 4 vCPUs (Intel Xeon), summing to 41 s.", "r²SCAN+rVV10 relaxation, 4 runs (5 atoms): from 5 s (64 k-points, 5 steps) to 18 s (121 k-points, 7 steps) on 4 vCPUs (Intel Xeon), summing to 45 s.", "r²SCAN+rVV10 relaxation (5 atoms, 338 k-points, 6 steps): 7 s on 16 vCPUs (Intel Xeon).", "r²SCAN+rVV10 single point with band energies (5 atoms, 169 k-points, bands at 88 k-points): 7 s on 16 vCPUs (Intel Xeon).", "r²SCAN+rVV10 single point with band energies, 2 runs (5 atoms, 169 k-points): 4 s (bands at 22 k-points) and 5 s (bands at 23 k-points) on 4 vCPUs.", "r²SCAN+rVV10+SOC single point with band energies (5 atoms, 100 k-points, bands at 9 k-points): 5 s on 16 vCPUs (Intel Xeon).", "r²SCAN+rVV10+SOC single point with band energies (5 atoms, 100 k-points, with a search for the band edges over many further k-points): 4 s on one H100 GPU.", "The learned potential PET-MAD, first guess at the structure, which DFT may not use (5 atoms): 12 s on 4 vCPUs (AMD EPYC).", "r²SCAN+rVV10 single point, 8 runs (5 atoms): from 6 s (100 k-points, spin-polarised) to 13 s (432 k-points, spin-polarised, light settings) on 4 vCPUs (AMD EPYC), summing to 69 s.", "r²SCAN+rVV10 single point, 6 runs: from 6 s (10 atoms, 196 k-points, spin-polarised, light settings) to 3.1 min (60 atoms, 48 k-points) on 16 vCPUs (AMD EPYC), summing to 6.5 min.", "r²SCAN+rVV10 relaxation, 6 runs: from 11 s (5 atoms, 1,024 k-points, 6 steps) to 6.3 min (60 atoms, 3×3×3 k-mesh, spin-polarised, 4 steps) on 16 vCPUs (AMD EPYC), summing to 16 min.", "r²SCAN+rVV10 relaxation, 3 runs (5 atoms): from 11 s (144 k-points, 6 steps) to 27 s (100 k-points, spin-polarised, 11 steps) on 4 vCPUs (AMD EPYC), summing to 64 s.", "r²SCAN+rVV10 single point with band energies, 4 runs: from 7 s (5 atoms, 512 k-points, bands at 276 k-points) to 8.8 min (60 atoms, 3×3×3 k-mesh, bands at 83 k-points) on 16 vCPUs (AMD EPYC), summing to 22 min.", "The learned potential PET-OMat, relaxations of the shaken end members, with the choice of their supercell (60 atoms): 75 s on 4 vCPUs (AMD EPYC).", "icet and the learned potential PET-OMat, search for a special quasirandom structure, and its relaxation to start DFT from (60 atoms): 32 s on 4 vCPUs (AMD EPYC).", "r²SCAN+rVV10 relaxation, unconverged, 2 runs (60 atoms, 3×3×3 k-mesh, 6 steps): 5.0 min and 8.6 min (spin-polarised) on 16 vCPUs (AMD EPYC).", "HSE06 single point with band energies (60 atoms, 4 k-points, bands at 3 k-points): 4.8 min on 32 vCPUs (AMD EPYC).", "HSE06 single point (60 atoms, 4 k-points): 97 s on 32 vCPUs (AMD EPYC).", "Together these used 19 vCPU-hours and 4 s of an H100.", "Of these, the runs added for a random alloy's supercell (methods run: r²SCAN+rVV10, a learned potential, HSE06) used 19 vCPU-hours.", "A calculation may also rest on runs that weren't added for it.", "Its runs, timed or not, include those on its pure end members."]}}